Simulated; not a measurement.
{"material": "amorphous SiO₂/largely crystalline HfO₂ with an oxide layer of 75% Y and 25% Eu", "family": "dipole layers between amorphous silica and largely crystalline hafnia", "design": {"dopant": "Y", "codopant": "Eu", "share": 25}, "added_cations_1e14_per_cm2": {"Eu": 1.81, "Y": 5.44}, "method": "Learned potentials made this structure. NEP89 quenched the two films, and PET-MAD relaxed them, and then, with every mass set to 25 u, melted the middle of the stack at 5000 K, held it at 3200 K for 4.5 ps, cooled it to 1400 K in 9 ps and then to 100 K, and relaxed it. r²SCAN in VASP at 420 eV (PAW, Γ point, dipole correction) then relaxed it for up to 12 steps, towards 0.12 eV/Å. Atoms tagged 0 stayed where the potentials put them, and those tagged 2 moved as one body. A threshold shift is the vacuum step of a blank, which is the same stack with a layer of HfO₂, less this stack's. The learned potential is poor for open 4f shells, so it melted Y in place of Eu, and only the DFT relaxation tells the two apart. There Eu is trivalent, with its 4f electrons held in the core, so their levels are left out of the gap. Our DFT code has no PAW file of Eu, Gd or Yb with 4f in the core, so VASP calculated these cells. The undoped ones are our DFT code's.", "check_against_measurements": "This method missed its check: for six elements, differences between mean shifts were 0.32 V off, where 0.25 was allowed and predicting no change gives 0.44. That supports a large change's direction, and not its size. The other quantities are unchecked. No measured shift was compared for Eu. Measured with Y alone, in other stacks: −0.14 V for 0.1 nm of its oxide, and −0.22 V for 0.7 nm (Zheng et al., IEEE Transactions on Electron Devices, 2022).", "limits": "There is no silicon channel, gate metal or fixed charge, and the layer was put at the interface by hand. The potentials have no explicit long-range electrostatics. PET-MAD's energies favour large dipoles more than r²SCAN's do, so it probably exaggerates differences between layers. The slab's free faces can set its gap. The melt's height is fixed by an assumed volume for each oxide, which the added thickness mostly repeats.", "note": "This is one small glass. Its step scatters from glass to glass by 0.6 to 1.2 V, depending on the layer, so only the mean of many is a prediction. A state's shares are of its weight inside VASP's PAW spheres, and another division would give other shares.", "zero_of_the_shifts": "The blank only adds HfO₂ to HfO₂, which should shift nothing, yet its vacuum step lies 0.26 ± 0.05 V from that of the stack with no layer, for an unknown cause. So the zero of these shifts is unsure by about that much, and those from the blank were mostly more negative than the measured ones.", "threshold_shift_of_all_cells_V": {"mean": -0.601, "standard_error": 0.073, "cells": 128, "mean_from_the_stack_with_no_layer": -0.336}, "r2SCAN": {"vacuum_step_hafnia_less_silica_eV": -1.176, "slab_gap_eV": 4.284, "highest_filled_state_shares": {"Si": 0.0, "O": 0.94, "Hf": 0.06, "Y": 0.0, "Eu": 0.0}, "lowest_empty_state_shares": {"Si": 0.0, "O": 0.19, "Hf": 0.68, "Y": 0.11, "Eu": 0.02}, "threshold_shift_V": -0.065, "largest_force_left_eV_per_angstrom": 0.165, "dopants": {"Eu": {"effective_coordination_number": 5.16, "oxygen_bond_angstrom": 2.316, "share_of_its_oxygens_on_Si": 0.55, "share_of_its_oxygens_on_Hf": 0.45}, "Y": {"effective_coordination_number": 5.76, "oxygen_bond_angstrom": 2.286, "share_of_its_oxygens_on_Si": 0.28, "share_of_its_oxygens_on_Hf": 0.79}}, "Si_O_Si_bridges": 41, "oxygens_on_one_Si": 14, "O_O_bonds": 0}, "structure_from_the_learned_potentials": {"cell_angstrom": [10.5, 10.5, 29.0], "elements": "Si Si O O O O Si Si O Si Si Si O O Si O O O O O Si Si Si O Si Si O O Si Si O Si O O O O O Si Si O O O O O O O O O O O Si O Si O O O Si O O O Si O O O O O O O O Si Si O O O O O Hf Hf Hf O O O Hf O O O O O Hf O Hf O Hf O O O O Hf O O Hf O Hf Hf Hf O O Hf Hf O Hf O O O O O Hf O O O O O Hf Hf Hf O Hf O Hf O O O O O O Hf O O O O O Hf O Hf O Y O O Y Y Y O Eu O O O O O O Y Eu O O Y", "tags": "11101110100010000010101010011111000100001110011001001010010111100110010111211111121212222121212112221222111211222212111221212112221111222222112111111111111111111111", "positions_angstrom": [[1.517, 0.84, 11.953], [8.013, 1.084, 8.996], [1.901, 5.703, 9.406], [2.651, 1.291, 7.078], [4.228, 3.645, 13.396], [6.914, 6.165, 13.203], [2.146, 9.463, 14.165], [8.625, 1.405, 5.968], [3.694, 9.545, 13.62], [2.862, 2.906, 7.008], [1.826, 6.92, 8.361], [10.411, 3.842, 5.918], [4.22, 6.376, 13.71], [6.499, 3.457, 7.242], [7.624, 4.631, 7.286], [4.256, 3.054, 6.087], [7.015, 5.874, 6.462], [8.949, 10.359, 5.546], [5.648, 8.209, 12.528], [7.37, 8.236, 5.42], [7.836, 5.059, 14.099], [3.783, 0.12, 7.115], [3.158, 4.705, 9.688], [3.461, 9.398, 6.084], [5.654, 7.115, 13.76], [7.291, 8.768, 8.626], [8.755, 1.414, 7.611], [9.725, 0.093, 15.374], [9.238, 1.915, 11.319], [7.699, 3.799, 10.035], [0.196, 1.763, 11.947], [4.583, 9.481, 12.237], [2.096, 7.242, 5.215], [6.136, 8.044, 7.736], [7.091, 1.838, 5.482], [9.401, 4.793, 13.62], [9.135, 4.276, 6.831], [0.604, 6.722, 5.702], [6.324, 7.329, 6.272], [3.176, 3.6, 8.467], [1.972, 0.215, 10.519], [7.867, 5.614, 15.598], [7.115, 2.345, 9.537], [7.843, 4.937, 8.849], [9.776, 2.42, 5.336], [7.36, 7.922, 9.97], [1.732, 8.347, 9.206], [1.421, 3.504, 6.501], [3.222, 7.095, 7.538], [9.147, 3.419, 10.673], [3.409, 7.758, 6.06], [8.639, 8.682, 7.667], [2.806, 3.499, 12.664], [4.869, 7.239, 5.551], [5.254, 0.362, 11.877], [10.0, 7.893, 5.437], [8.78, 8.806, 6.018], [3.724, 8.848, 10.974], [7.026, 10.352, 8.874], [6.679, 4.295, 11.161], [0.24, 4.352, 14.465], [0.601, 5.492, 15.58], [2.818, 3.97, 11.12], [5.224, 0.85, 6.891], [3.758, 9.966, 8.576], [10.486, 2.85, 15.082], [4.497, 5.553, 9.826], [0.204, 5.249, 5.082], [0.657, 6.54, 7.32], [2.777, 9.469, 9.788], [5.748, 2.313, 6.37], [9.141, 0.821, 10.124], [1.105, 5.789, 20.102], [6.353, 2.523, 20.126], [8.059, 2.48, 23.913], [1.661, 4.364, 13.559], [2.642, 6.257, 14.951], [5.536, 4.577, 19.63], [7.67, 7.77, 19.805], [6.427, 9.377, 20.292], [3.317, 7.431, 16.472], [2.809, 5.984, 23.907], [5.706, 0.66, 16.396], [0.0, 2.482, 23.856], [5.629, 1.528, 14.562], [8.061, 5.978, 23.908], [2.802, 9.483, 23.91], [10.454, 7.735, 21.899], [9.205, 7.731, 23.486], [4.146, 2.066, 16.982], [6.618, 9.479, 22.386], [1.375, 3.77, 18.087], [9.206, 0.728, 23.488], [9.135, 9.378, 19.542], [7.731, 4.226, 22.096], [4.81, 9.502, 17.345], [7.295, 7.797, 17.821], [3.952, 0.731, 23.486], [5.204, 0.73, 21.901], [7.734, 0.727, 22.1], [2.808, 2.345, 18.55], [5.205, 7.729, 21.899], [3.952, 7.732, 23.483], [3.955, 4.232, 23.487], [7.823, 2.612, 18.329], [9.203, 4.165, 18.14], [9.178, 2.372, 19.966], [1.369, 5.984, 22.38], [0.493, 1.228, 16.194], [6.415, 4.054, 17.983], [6.619, 5.978, 22.385], [7.732, 7.731, 22.098], [5.204, 4.23, 21.903], [10.456, 0.731, 21.9], [1.133, 9.633, 20.232], [0.001, 5.983, 23.853], [0.365, 7.812, 19.592], [9.492, 1.145, 17.734], [1.263, 2.344, 20.21], [2.482, 7.735, 22.092], [2.484, 0.734, 22.094], [10.323, 8.06, 17.533], [6.618, 2.477, 22.386], [5.325, 7.6, 17.082], [1.366, 9.484, 22.38], [1.397, 0.82, 18.009], [5.556, 0.607, 19.832], [10.496, 9.484, 23.855], [1.369, 2.483, 22.382], [2.807, 2.483, 23.912], [5.959, 7.582, 15.239], [7.182, 10.106, 15.652], [6.703, 6.064, 20.326], [9.211, 6.567, 19.432], [5.243, 9.479, 23.853], [9.206, 4.228, 23.483], [5.249, 2.479, 23.86], [5.251, 5.983, 23.859], [8.054, 9.48, 23.918], [2.483, 4.233, 22.096], [2.197, 7.711, 18.809], [0.047, 4.011, 19.671], [10.455, 4.229, 21.897], [10.376, 0.705, 19.711], [1.995, 10.344, 15.581], [8.073, 1.417, 14.59], [3.683, 3.937, 19.369], [7.017, 3.669, 14.042], [2.727, 5.682, 18.199], [8.658, 9.612, 17.177], [5.827, 2.371, 12.418], [8.061, 1.684, 12.409], [6.115, 6.45, 10.803], [7.185, 2.274, 16.397], [6.788, 0.677, 18.246], [3.493, 4.862, 16.152], [4.84, 6.23, 18.485], [3.702, 0.626, 19.279], [1.708, 7.942, 14.357], [2.624, 9.447, 17.711], [5.235, 3.606, 15.623], [2.582, 1.882, 12.612], [1.236, 10.166, 13.019], [9.25, 6.108, 17.123]]}, "structure_after_r2SCAN": {"cell_angstrom": [10.5, 10.5, 29.0], "elements": "Si Si O O O O Si Si O Si Si Si O O Si O O O O O Si Si Si O Si Si O O Si Si O Si O O O O O Si Si O O O O O O O O O O O Si O Si O O O Si O O O Si O O O O O O O O Si Si O O O O O Hf Hf Hf O O O Hf O O O O O Hf O Hf O Hf O O O O Hf O O Hf O Hf Hf Hf O O Hf Hf O Hf O O O O O Hf O O O O O Hf Hf Hf O Hf O Hf O O O O O O Hf O O O O O Hf O Hf O Y O O Y Y Y O Eu O O O O O O Y Eu O O Y", "tags": "11101110100010000010101010011111000100001110011001001010010111100110010111211111121212222121212112221222111211222212111221212112221111222222112111111111111111111111", "positions_angstrom": [[1.734, 0.854, 11.98], [8.052, 1.052, 9.001], [1.934, 5.698, 9.406], [2.651, 1.291, 7.078], [4.555, 3.638, 13.313], [7.372, 6.275, 13.155], [2.508, 9.514, 14.175], [8.625, 1.405, 5.968], [4.017, 9.598, 13.549], [2.862, 2.906, 7.008], [1.826, 6.92, 8.361], [10.411, 3.842, 5.918], [4.722, 6.387, 13.719], [6.499, 3.457, 7.242], [7.624, 4.631, 7.286], [4.256, 3.054, 6.087], [7.015, 5.874, 6.462], [8.949, 10.359, 5.546], [5.95, 8.271, 12.456], [7.37, 8.236, 5.42], [8.265, 5.144, 14.036], [3.783, 0.12, 7.115], [3.224, 4.727, 9.645], [3.461, 9.398, 6.084], [6.118, 7.217, 13.709], [7.291, 8.768, 8.626], [8.755, 1.414, 7.611], [10.261, 0.234, 15.325], [9.445, 1.881, 11.213], [7.827, 3.784, 10.026], [0.385, 1.723, 11.874], [4.844, 9.493, 12.142], [2.096, 7.242, 5.215], [6.136, 8.044, 7.736], [7.091, 1.838, 5.482], [9.842, 4.928, 13.584], [9.135, 4.276, 6.831], [0.604, 6.722, 5.702], [6.324, 7.329, 6.272], [3.176, 3.6, 8.467], [2.154, 0.181, 10.57], [8.235, 5.628, 15.575], [7.2, 2.331, 9.574], [7.843, 4.937, 8.849], [9.776, 2.42, 5.336], [7.433, 7.932, 9.958], [1.788, 8.321, 9.26], [1.421, 3.504, 6.501], [3.222, 7.095, 7.538], [9.317, 3.383, 10.554], [3.409, 7.758, 6.06], [8.639, 8.682, 7.667], [3.112, 3.535, 12.63], [4.869, 7.239, 5.551], [5.46, 0.386, 11.74], [10.0, 7.893, 5.437], [8.78, 8.806, 6.018], [3.924, 8.798, 10.94], [7.026, 10.352, 8.874], [6.86, 4.284, 11.191], [0.659, 4.466, 14.446], [1.031, 5.588, 15.57], [3.019, 4.001, 11.097], [5.224, 0.85, 6.891], [3.758, 9.966, 8.576], [10.903, 2.949, 15.028], [4.579, 5.563, 9.665], [0.204, 5.249, 5.082], [0.657, 6.54, 7.32], [2.88, 9.415, 9.818], [5.748, 2.313, 6.37], [9.259, 0.776, 10.043], [1.707, 5.876, 19.99], [6.989, 2.609, 20.022], [8.72, 2.575, 23.787], [2.061, 4.477, 13.541], [3.117, 6.314, 14.936], [6.135, 4.671, 19.533], [8.271, 7.868, 19.709], [7.065, 9.488, 20.183], [3.895, 7.483, 16.399], [3.47, 6.08, 23.78], [6.284, 0.749, 16.336], [0.662, 2.578, 23.73], [6.124, 1.601, 14.524], [8.722, 6.074, 23.782], [3.464, 9.579, 23.784], [11.116, 7.831, 21.773], [9.867, 7.827, 23.359], [4.734, 2.142, 16.943], [7.28, 9.575, 22.259], [1.952, 3.843, 18.011], [9.868, 0.824, 23.362], [9.75, 9.474, 19.475], [8.393, 4.322, 21.97], [5.382, 9.598, 17.297], [7.863, 7.874, 17.735], [4.614, 0.826, 23.36], [5.866, 0.825, 21.775], [8.395, 0.823, 21.973], [3.4, 2.44, 18.484], [5.867, 7.824, 21.773], [4.614, 7.828, 23.356], [4.616, 4.327, 23.361], [8.424, 2.699, 18.248], [9.768, 4.268, 18.07], [9.796, 2.465, 19.874], [2.031, 6.08, 22.253], [1.015, 1.361, 16.151], [7.0, 4.114, 17.899], [7.28, 6.074, 22.258], [8.394, 7.826, 21.971], [5.866, 4.325, 21.776], [11.118, 0.826, 21.774], [1.766, 9.735, 20.1], [0.663, 6.079, 23.727], [0.951, 7.913, 19.481], [10.078, 1.241, 17.68], [1.881, 2.448, 20.125], [3.144, 7.83, 21.965], [3.145, 0.829, 21.968], [10.873, 8.156, 17.453], [7.279, 2.572, 22.26], [5.876, 7.706, 17.006], [2.028, 9.58, 22.254], [1.978, 0.955, 17.942], [6.174, 0.708, 19.731], [11.158, 9.58, 23.729], [2.031, 2.578, 22.256], [3.469, 2.579, 23.785], [6.45, 7.758, 15.154], [7.733, 10.201, 15.566], [7.33, 6.148, 20.207], [9.807, 6.67, 19.348], [5.905, 9.575, 23.727], [9.867, 4.324, 23.357], [5.911, 2.575, 23.733], [5.913, 6.079, 23.733], [8.716, 9.575, 23.792], [3.145, 4.328, 21.97], [2.779, 7.807, 18.717], [0.641, 4.102, 19.572], [11.117, 4.324, 21.771], [10.994, 0.796, 19.626], [2.47, 10.424, 15.566], [8.605, 1.527, 14.495], [4.293, 4.018, 19.288], [7.485, 3.739, 13.926], [3.302, 5.768, 18.153], [9.217, 9.724, 17.095], [6.126, 2.333, 12.403], [8.31, 1.653, 12.334], [6.182, 6.413, 10.776], [7.759, 2.345, 16.322], [7.407, 0.755, 18.156], [3.916, 4.909, 16.115], [5.441, 6.293, 18.374], [4.31, 0.747, 19.223], [2.136, 7.977, 14.391], [3.198, 9.581, 17.691], [5.807, 3.745, 15.624], [2.754, 1.941, 12.632], [1.518, 10.195, 13.078], [9.72, 6.216, 17.045]]}, "run_times": ["melt and quench of 2 cells with the learned potential PET-MAD, 64 runs (164 atoms): 2,312 to 5,777 s each on 4 vCPUs (AMD EPYC, Intel Xeon).", "r²SCAN relaxation in VASP, 128 runs (164 atoms): 1,114 to 4,416 s each on 16 vCPUs (AMD EPYC, Intel Xeon).", "HSE06 single point in VASP, 4 runs (164 atoms): 1,417 to 2,151 s each on 16 vCPUs (AMD EPYC)."]}